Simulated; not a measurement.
{"material": "amorphous Hf₉₃Al₇ oxynitride with 50% N", "nominal_atomic_percent": {"Al": 2.72, "Hf": 36.16, "N": 30.56, "O": 30.56}, "how_its_cells_were_made": "The learned potential PET-MAD-S 1.6 cooled 6 melts of about 100 atoms (starting temperature 4400 to 4500 K) at 98 to 99 K/ps, with its pressure corrected to DFT's, to 45% of their starting temperature, and then to 300 K in a few ps. VASP, in r²SCAN+rVV10 without spin, then relaxed each glass's atoms and volume at 0 K. Springs kept the hot anions from pairing. So fast a quench leaves more disorder than a real glass has, and the composition may really crystallise or unmix.", "remarks": ["Some of these results are doubtful; see the notes after them."], "cell": "Number 2 of 5. One cell's values scatter about the glass's.", "atoms_in_the_cell": {"Al": 2, "Hf": 36, "N": 30, "O": 30}, "structure": {"method": "A learned potential's quench, last relaxed in r²SCAN+rVV10 by our DFT code.", "cubic_cell_side_angstrom": 10.726, "positions_angstrom": {"Al": [[1.01, 2.66, 5.75], [4.73, 5.44, 0.1]], "Hf": [[8.0, 3.11, 5.1], [2.39, 5.34, 8.2], [7.5, 8.21, 8.25], [4.52, 9.9, 9.04], [4.48, 7.99, 5.92], [4.34, 2.3, 9.87], [9.5, 0.02, 3.03], [2.92, 1.05, 4.02], [1.47, 2.35, 8.92], [0.2, 7.84, 8.74], [7.45, 6.29, 5.37], [6.04, 2.03, 1.78], [7.15, 10.29, 0.15], [1.5, 0.15, 0.55], [10.57, 2.99, 3.02], [1.71, 8.8, 3.7], [9.67, 0.5, 7.94], [6.93, 0.16, 6.05], [7.89, 3.38, 8.4], [4.7, 1.91, 7.07], [2.08, 7.54, 0.41], [4.34, 10.15, 1.54], [9.5, 1.84, 0.04], [7.67, 4.7, 1.17], [5.11, 3.38, 4.28], [5.35, 5.25, 7.42], [10.19, 4.8, 10.01], [2.02, 10.41, 7.12], [10.15, 5.25, 6.3], [2.3, 5.67, 4.81], [6.88, 8.97, 3.32], [9.58, 8.76, 5.68], [9.67, 8.0, 0.83], [10.34, 6.25, 3.26], [4.6, 6.59, 2.71], [3.01, 3.62, 1.68]], "N": [[5.28, 0.67, 10.67], [9.98, 2.91, 9.01], [3.19, 0.82, 8.5], [6.2, 7.11, 6.97], [8.09, 4.86, 9.88], [8.48, 0.45, 9.67], [0.62, 7.87, 2.2], [0.85, 1.42, 7.06], [6.17, 2.0, 5.44], [10.62, 1.09, 1.65], [1.01, 4.78, 3.12], [8.17, 4.54, 6.8], [2.46, 2.05, 0.27], [3.29, 6.03, 1.11], [3.62, 5.95, 6.51], [6.31, 0.07, 2.29], [2.51, 10.31, 2.53], [5.59, 0.12, 7.5], [3.25, 7.45, 4.17], [6.28, 8.9, 9.7], [1.26, 2.01, 4.01], [0.28, 9.36, 7.37], [3.17, 9.36, 0.03], [4.11, 2.15, 2.75], [4.76, 3.65, 0.6], [6.73, 3.56, 3.04], [8.36, 9.68, 7.12], [8.48, 9.42, 1.74], [0.47, 6.83, 5.08], [5.79, 3.18, 8.3]], "O": [[0.49, 9.02, 10.48], [0.16, 5.83, 8.11], [0.03, 9.81, 4.32], [8.21, 10.15, 4.51], [8.43, 1.69, 6.78], [2.67, 10.1, 5.26], [6.05, 5.95, 1.18], [8.92, 1.89, 3.64], [1.41, 4.38, 6.36], [1.48, 4.29, 9.75], [5.73, 9.43, 5.02], [10.15, 3.36, 5.31], [3.49, 2.43, 5.5], [7.63, 2.53, 0.59], [9.03, 7.85, 9.54], [5.16, 8.45, 2.14], [3.19, 3.37, 8.17], [6.08, 7.02, 4.05], [8.52, 7.71, 4.21], [9.84, 3.79, 1.11], [6.01, 4.76, 5.46], [3.77, 4.81, 3.55], [0.26, 6.53, 10.67], [8.83, 5.1, 4.29], [2.12, 7.2, 9.09], [8.98, 7.07, 6.72], [4.36, 5.66, 9.14], [0.41, 0.72, 9.65], [8.88, 6.31, 1.69], [3.58, 8.88, 7.46]]}}, "density": {"method": "The volume that VASP's r²SCAN+rVV10 gave after the learned potential's quench.", "known_error": "It was 4% from the measured density (root mean square) in 45 oxide glasses and dense films.", "g_per_cm3": 9.93}, "thermal_conductivity": {"method": "Calculated by the harmonic theory of Allen and Feldman, in r²SCAN+rVV10 without spin, by our plane-wave PAW DFT code. That relaxed the cell's atoms again at its volume, to 0.003 eV/Å, and found its force constants by perturbation theory, at 500 eV and Γ. They were interpolated to 4×4×4 wavevectors, with the long-ranged forces of the Born charges. A mode's diffusivity sums its couplings to the others by the heat flux, and we gave that sum's delta function a Gaussian's standard deviation of 1.2 meV, which is four spacings of the lower half of the modes. The modes have Bose–Einstein statistics, and the structure is frozen at every temperature. Anharmonicity, the long free paths of sound waves, any electrons' heat and a film's interfaces are left out.", "known_error": "It usually reads low, and it failed its check on films. For about 55 bulk oxide glasses at room temperature, it gave a median 0.8 of the measured value, and 0.65 to 1.1 for eight in ten. About a quarter of those were measured as diffusivities, which we multiplied by our own heat capacities. For 19 oxide and nitride films the median was 0.8 too, but that range was 0.5 to 1.6, and it predicted the changes between one laboratory's films no better than assuming none. In–Zn and In–Ga–Zn oxides read 0.45 to 0.75, and no oxide of Hf or Zr could be checked. Other temperatures are nearly unchecked, and the cold values can be much lower still, as Si₃N₄'s was at 100 K.", "at_300_k_w_per_m_k": 0.827, "along_x_y_and_z_at_300_k_w_per_m_k": [0.862, 0.813, 0.807], "by_temperature_w_per_m_k": {"100 K": 0.409, "150 K": 0.557, "200 K": 0.675, "250 K": 0.763, "300 K": 0.827, "400 K": 0.909, "500 K": 0.956, "600 K": 0.983}}, "dielectric_response": {"method": "Perturbation theory in r²SCAN+rVV10 by our DFT code, on a shifted 2×2×2 mesh, with the ions' part from the harmonic modes at Γ. One soft mode can dominate that part in a cell.", "known_error": "These weren't themselves checked against measurements. In 356 oxide cells both constants were a median 2% above those of a method in VASP, whose static constant erred by about 25% against measured oxides. That one was 1.6 to 1.8 times too high for five of nine films with much La or Zr, and only 0.4 to 0.6 of the four highest measured constants, those of Nb₂O₅, SrTa₂O₆, LaLuO₃ and a bismuth borate.", "electronic_dielectric_constant": 6.04, "static_dielectric_constant": 25.8, "mean_born_charges_e": {"Al": 2.96, "Hf": 4.91, "N": -3.31, "O": -2.78}}, "notes_on_the_results": {"remarks": ["1 of the 6 melts ended with crystallites or stacked layers, and is left out."]}, "run_times": ["r²SCAN+rVV10 relaxation, perturbation theory with a field and Allen–Feldman sums in our DFT code (98 atoms): 858 s on 16 vCPUs (AMD EPYC)."]}